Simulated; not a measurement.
{"series": "Exchange of hydroxide, oxide or water for C₆H₈O₇, to give Sn(IV) with 1 × citrate, at a net charge of q", "what_changes": "the net charge q, by protons", "about": "These values are gathered from the members' own records, and the series may have further members that aren't given here. A pair of members is compared in the methods that have both. The methods disagree on it if two put it in opposite orders, each by more than any stated margin, and it's otherwise too close to tell if one is within that margin. Signs are counted likewise. A percentage is null where the mean size is within the margin. Agreement between methods doesn't show that they're right.", "quantities": [{"quantity": "log₁₀ K of exchange, with 12 outer waters", "methods_and_checks": ["Single points in def2-TZVPD and SMD water, with any CCSD(T) in a local approximation (DLPNO) and near its basis limit, on B3LYP-D4's structures and vibrations of the lowest forms that a learned potential proposed, at 25 °C. Any CCSD(T) has ωB97M-V's outer waters. All methods share their arrangements, which scatter by about 6 kJ/mol a solute, so small differences between members may be chance. We found too few measured constants of this sort to check it. As a rough guide, this is the check of our binding constants. Against 553 binding constants that were measured, or follow from measured constants, ωB97M-V's values with 12 outer waters were 2.5 powers of ten off on average (50% of their mean size), with a mean error of +1.8."], "members": [{"member": "q = 0", "note": "[Sn(OH)₄(H₂O)₂] + C₆H₈O₇ ⇌ [Sn(C₆H₆O₇)(OH)₂(H₂O)₂] + 2 H₂O.", "ωB97M-V": 5.6, "PBE0-D3(BJ)": 7.0, "r²SCAN-D4": 4.7}, {"member": "q = −2", "note": "[Sn(OH)₆]²⁻ + C₆H₈O₇ ⇌ [Sn(C₆H₅O₇)(OH)₃]²⁻ + 3 H₂O.", "ωB97M-V": 16.2, "PBE0-D3(BJ)": 17.3, "r²SCAN-D4": 14.2}], "agreement": {"margin": 0.5, "all methods": {"on_each_member's_sign": {"agree": 2, "disagree": 0}, "on_each_pair's_order": {"agree": 1, "disagree": 0}}, "PBE0-D3(BJ) against ωB97M-V": {"on_each_member's_sign": {"agree": 2, "disagree": 0}, "on_each_pair's_order": {"agree": 1, "disagree": 0}, "mean_difference": 1.25, "mean_absolute_difference_as_percent_of_the_mean_size": 11.5, "mean_absolute_difference_in_changes_between_members_as_percent_of_their_mean_size": 2.8}, "r²SCAN-D4 against ωB97M-V": {"on_each_member's_sign": {"agree": 2, "disagree": 0}, "on_each_pair's_order": {"agree": 1, "disagree": 0}, "mean_difference": -1.45, "mean_absolute_difference_as_percent_of_the_mean_size": 13.3, "mean_absolute_difference_in_changes_between_members_as_percent_of_their_mean_size": 10.4}}}, {"quantity": "log₁₀ K of exchange, with no outer waters", "methods_and_checks": ["Single points in def2-TZVPD and SMD water, with any CCSD(T) in a local approximation (DLPNO) and near its basis limit, on B3LYP-D4's structures and vibrations of the lowest forms that a learned potential proposed, at 25 °C. Each species' form was chosen by ωB97M-V, allowing for outer waters, and so needn't be its lowest without them, or in another method. We found too few measured constants of this sort to check it. As a rough guide, this is the check of our binding constants. Against 553 binding constants that were measured, or follow from measured constants, ωB97M-V's values with no outer waters were 9.3 powers of ten off on average (185% of their mean size), with a mean error of +9.3."], "members": [{"member": "q = 0", "note": "[Sn(OH)₄(H₂O)₂] + C₆H₈O₇ ⇌ [Sn(C₆H₆O₇)(OH)₂(H₂O)₂] + 2 H₂O.", "ωB97M-V": 7.6, "PBE0-D3(BJ)": 9.3, "r²SCAN-D4": 8.4, "LC-ωPBE-D3(BJ)": 9.4}, {"member": "q = −2", "note": "[Sn(OH)₆]²⁻ + C₆H₈O₇ ⇌ [Sn(C₆H₅O₇)(OH)₃]²⁻ + 3 H₂O.", "ωB97M-V": 25.4, "PBE0-D3(BJ)": 27.3, "r²SCAN-D4": 25.8, "LC-ωPBE-D3(BJ)": 27.8}], "agreement": {"margin": 0.5, "all methods": {"on_each_member's_sign": {"agree": 2, "disagree": 0}, "on_each_pair's_order": {"agree": 1, "disagree": 0}}, "PBE0-D3(BJ) against ωB97M-V": {"on_each_member's_sign": {"agree": 2, "disagree": 0}, "on_each_pair's_order": {"agree": 1, "disagree": 0}, "mean_difference": 1.8, "mean_absolute_difference_as_percent_of_the_mean_size": 10.9, "mean_absolute_difference_in_changes_between_members_as_percent_of_their_mean_size": 1.1}, "r²SCAN-D4 against ωB97M-V": {"on_each_member's_sign": {"agree": 2, "disagree": 0}, "on_each_pair's_order": {"agree": 1, "disagree": 0}, "mean_difference": 0.6, "mean_absolute_difference_as_percent_of_the_mean_size": 3.6, "mean_absolute_difference_in_changes_between_members_as_percent_of_their_mean_size": 2.2}, "LC-ωPBE-D3(BJ) against ωB97M-V": {"on_each_member's_sign": {"agree": 2, "disagree": 0}, "on_each_pair's_order": {"agree": 1, "disagree": 0}, "mean_difference": 2.1, "mean_absolute_difference_as_percent_of_the_mean_size": 12.7, "mean_absolute_difference_in_changes_between_members_as_percent_of_their_mean_size": 3.4}}}, {"quantity": "the product's shortest bond from the centre to that ligand, in Å", "methods_and_checks": ["B3LYP-D4 in C-PCM water, with no outer waters. Each species' form was chosen by ωB97M-V, allowing for outer waters, and so needn't be its lowest without them, or in another method."], "members": [{"member": "q = 0", "note": "In [Sn(C₆H₆O₇)(OH)₂(H₂O)₂].", "B3LYP-D4": 2.048}, {"member": "q = −2", "note": "In [Sn(C₆H₅O₇)(OH)₃]²⁻.", "B3LYP-D4": 2.082}]}]}